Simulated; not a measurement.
{"formula": "Y2CoAuC", "space_group": "P4/mmm", "property": "electric field gradients and quadrupole couplings", "method": {"name": "r²SCAN", "program": "dft", "known_error": "In our tests on 74 crystals, none a known magnet or with a U, 83 quadrupole couplings lay typically 10% from the measured ones, but small ones can be far off, and in four salts with nearly degenerate d orbitals Fe's Mössbauer splittings were mostly 1.6 to 3 times too large."}, "notes": ["Spin–orbit coupling is left out, which can move the gradients at and beside Au. In our tests it moved some heavy elements' by next to nothing, and Bi's in Bi₂Se₃ by over half.", "The gradients are those of the magnetic state, whose order, uneven filling of the orbitals or slight distortion can give a site a gradient or an asymmetry that the structure's symmetry forbids.", "The remaining notes are on the crystal's structure and ground state.", "r²SCAN can give a metal moments that are too large, or that the real one lacks, and can choose the wrong order."], "caution": "Some of these results are doubtful; see the notes after them.", "values": {"sites": null}, "structure": {"cell": {"a": 5.004, "c": 3.631}, "sites": [["Y", "2e", 0, 0.5, 0.5], ["Co", "1a", 0, 0, 0], ["Au", "1c", 0.5, 0.5, 0], ["C", "1b", 0, 0, 0.5]], "relaxed_in": "r²SCAN", "starting_structure": "a calculated one from the Open Quantum Materials Database"}, "ground_state": {"method": "r²SCAN", "program": "dft", "energy_above_hull_meV_per_atom": 0, "magnetic_order": "antiferromagnetic"}, "notes_on_the_results": {"notes": ["The gradients are for atoms at rest. Vzz is the tensor's principal value of largest size, in 10²¹ V/m², and η its asymmetry. C_Q is the size of eQVzz/h, for ¹⁹⁷Au, which has spin 3/2 and Q = +547 mb (Stone, IAEA, INDC(NDS)-0833, 2021). None is given as a value, since a gradient at Au didn't settle.", "The gradient at Au didn't settle, since its Vzz of about −1.17 changes by 0.56 on a coarser mesh of k-points.", "Vzz at other sites: Y −14.1, Co −6.63, C −2.81.", "At another element's site that isn't called unsure, a coarser mesh of k-points may change the gradient by up to a quarter, or by 0.04 × 10²¹ V/m² where it is small."]}, "run_times": {"this_property": ["r²SCAN single point with electric field gradients, 6 runs (10 atoms, spin-polarised, 800 eV cutoff): from 55 s (972 k-points) to 3.2 min (2,048 k-points) on 16 vCPUs (AMD EPYC), summing to 12 min."]}}